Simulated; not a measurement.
{"conductor": "CuAl2 (θ phase)", "grain_boundary": "asymmetric 37° boundary (-4 -3 5)/(-1 0 1)", "guest": "Al in place of Cu", "series": ["Al in place of Cu at the asymmetric 37° boundary (-4 -3 5)/(-1 0 1) of CuAl2 (θ phase)", "1.73 guests per nm² at the asymmetric 37° boundary (-4 -3 5)/(-1 0 1) of CuAl2 (θ phase)"], "method_of_the_energies": "Plane-wave PAW DFT in our DFT code, at 0 K, without vibrations or spin–orbit coupling. The periodic cell has 252 atoms, and two boundaries about 16 Å apart, which an inversion makes alike. r²SCAN relaxed its atoms (to 0.015 eV/Å, on a coarser mesh, and without the program's test for saddles) and its third vector. The energies are single points on a mesh of 18 k-points in the whole zone, in a single layer along the normal, with a Gaussian smearing of 0.15 eV extrapolated to none, and with the search for lower electronic states on. Those in PBEsol and RPBE are on r²SCAN's structures, scaled evenly to each method's own bulk volume. The plane waves fade out smoothly around 450 eV in r²SCAN, 450 eV in PBEsol and 450 eV in RPBE. The segregation energy is the mean cost of moving a guest to the boundary from the perfect crystal, so a negative one favours the boundary. In the perfect crystal the guest is the same antisite, which needn't be the way in which the crystal takes up that excess. That cell is fixed, and has 144 sites and 66 k-points. Any of the host's formula units that are gained or lost count at the bulk's energy. The clean boundary has the same cutoffs and k-points.", "method_of_the_resistance": "Landauer transmission at zero bias between two semi-infinite perfect crystals, from plane-wave PAW DFT in our DFT code, in r²SCAN, PBEsol and LAK (the meta-GGA of Lebeda, Aschebrock and Kümmel), all on one structure. The junction's potential comes from a slab of 366 atoms, with about 15 Å or more of each crystal, k-points that span 38 Å or more, a Gaussian smearing of 0.1 eV and no search for lower electronic states. Each crystal's potential comes from a bulk run of its own. The plane waves fade out smoothly around 450 eV in r²SCAN, 360 eV in PBEsol and 570 eV in LAK. The conductance per area, G, is averaged over the electrons' energies at 300 K, with the atoms at rest, and is summed over 42 inequivalent k-points in r²SCAN, on a fixed mesh of 10×8. With G₁ and G₂ the perfect crystals' ballistic conductances, the specific resistance is 1/G − (1/G₁ + 1/G₂)/2, a formula that takes the arriving electrons' directions to be randomised. 1 fΩ m² is 10⁻¹⁵ Ω m². The junction is one boundary of the periodic cell, cut midway to the next on each side, and not relaxed again. The program's second, refined self-consistent run was left out.", "structure_found_by": "The clean boundary is the lowest that r²SCAN relaxed after a search on learned potentials. Each of its repeats was given 2 guests. 4 independent searches, and one more from their best, made 15,446 trials on the learned NEP89 and PET-MAD-XS, many with annealing, that varied the guests' places and the host's atoms. The learned PET-MAD ranked the best, and another learned potential annealed the lowest again. r²SCAN relaxed 8 candidates, and this is the lowest that ended soundly, as the relaxation's mesh ranked them. No larger repeat was tried, and the search kept the boundary to a layer about 10 Å thick. The host could rebuild, so the added resistance includes any change of the host's own form, and the segregation energy any gain that the clean boundary's search had missed. A guest here is one more Al atom and one Cu atom fewer, on no fixed site.", "tests": "For three lone O and C atoms at such boundaries in Ru and Cu, finer meshes at the boundary changed the segregation energy by at most 0.025 eV (2.5%). A finer sum over k-points, with 15 Å of each crystal in place of 11, changed the added resistance by at most 3% of itself. Thicker grains weren't tested with a guest. Without one, grains about 1.7 times as thick changed the resistance by 7% in MoSi2, by 4% in Cu and by under 2% in seven other conductors. On 15 ordered grain boundaries in 11 conductors, 25 Å of each crystal in the slab changed the resistance by at most 0.5%. As a second code, SIESTA with TBtrans repeated 21 of our smaller general boundaries and faults in PBEsol, on the same structures and by the same formula. Of those, 9 had guests, and all were drawn at random. Our DFT code's whole resistance differed from SIESTA's by a median 0.9%, and by at most 19%.", "lab_check": "We found no usable measurement of what a known amount of an impurity adds to a boundary's resistance. On elemental metals' clean boundaries this method missed its lab check, as in earlier studies, since real polycrystals resisted up to several times as much. These energies haven't been compared with measurements.", "geometry": {"chosen": "At random, from the boundaries with unlike planes on the two sides that fit a small periodic cell, are turned by over 15° and lie over 10° from a symmetric one. It stands for a general boundary, but isn't a draw from a real film's.", "lower grain": {"plane": "(-4 -3 5)", "along_x": "[1 -3 -1]"}, "upper grain": {"plane": "(-1 0 1)", "along_x": "[-1 -3 -1]"}, "disorientation_deg": 37, "that_smallest_equivalent_rotation's_axis_from_the_boundary's_normal_deg": 39, "largest_strain_of_either_grain_in_the_plane_percent": 0.0, "r²SCAN_lattice_constants_A": [6.001, 6.001, 4.8]}, "doubts": ["The added resistance includes any change of the host's own form, which wasn't told apart from the guests' effect."], "guests_per_nm2": 1.73, "Al_atoms_beyond_the_formula's_per_nm2": 5.2, "segregation_energy_eV": {"r²SCAN": -0.59, "PBEsol": -0.66, "RPBE": -0.5}, "resistance": {"r²SCAN": {"specific_resistance_fOhm_m2": 0.588, "conductance_per_fOhm_m2": 0.6215, "perfect_crystal's_ballistic_conductance_per_fOhm_m2": {"lower grain": 0.977, "upper grain": 0.981}, "percent_of_channels_reflected": {"lower grain": 36.4, "upper grain": 36.7}, "percent_that_must_reflect_for_want_of_a_channel_at_the_same_wavevector_of_this_cell": {"lower grain": 4.0, "upper grain": 5.0}, "change_in_the_resistance_on_every_other_k_point_percent": -0.8}, "PBEsol": {"specific_resistance_fOhm_m2": 0.55, "conductance_per_fOhm_m2": 0.6495, "perfect_crystal's_ballistic_conductance_per_fOhm_m2": 1.01, "percent_of_channels_reflected": 35.7, "percent_that_must_reflect_for_want_of_a_channel_at_the_same_wavevector_of_this_cell": 4.5, "change_in_the_resistance_on_every_other_k_point_percent": 0.9}, "LAK": {"specific_resistance_fOhm_m2": 0.612, "conductance_per_fOhm_m2": 0.605, "perfect_crystal's_ballistic_conductance_per_fOhm_m2": {"lower grain": 0.958, "upper grain": 0.963}, "percent_of_channels_reflected": {"lower grain": 36.9, "upper grain": 37.2}, "percent_that_must_reflect_for_want_of_a_channel_at_the_same_wavevector_of_this_cell": {"lower grain": 4.0, "upper grain": 5.0}, "change_in_the_resistance_on_every_other_k_point_percent": -1.3}}, "its_range_across_methods_as_percent_of_their_mean": 10.7, "resistivity_that_one_such_boundary_across_a_line_every_10_nm_would_add_uOhm_cm": {"r²SCAN": 5.88, "PBEsol": 5.5, "LAK": 6.12}, "the_clean_boundary": {"r²SCAN_energy_J_m2": 0.37, "specific_resistance_fOhm_m2": {"r²SCAN": 0.637, "PBEsol": 0.59, "LAK": 0.666}}, "added_resistance": {"fOhm_m2": {"r²SCAN": -0.049, "PBEsol": -0.041, "LAK": -0.054}, "as_percent_of_the_clean": {"r²SCAN": -7.7, "PBEsol": -6.9, "LAK": -8.1}, "agreement": "Every method has the resistance fall.", "fOhm_m2_on_every_other_k_point": {"r²SCAN": -0.059, "PBEsol": -0.051, "LAK": -0.062}}, "the_boundary": {"about": "In r²SCAN, against the perfect crystal with as many atoms, so that the excess volume and the changes in pairs include the change of composition. An atom is disturbed if its dozen or so nearest neighbours lie, as a root mean square, over 0.24 Å from their places on either side, where one of the wrong element counts as missing. A guest's neighbours reach to 1.25 times its shortest bond to another element, allowing for the atoms' sizes.", "the_guest_in_the_bulk": {"sort": "in an atom's place", "neighbours_A": [["Cu", 2.37], ["Cu", 2.37], ["Al", 2.66], ["Al", 2.66], ["Al", 2.66], ["Al", 2.67], ["Al", 2.67], ["Al", 2.67], ["Al", 2.67], ["Al", 2.67]], "Voronoi_volume_A3": 13.3}, "with_the_guests": {"repeat's_area_A2": 115.3, "excess_volume_A3_per_A2": 0.11, "disturbed_atoms_per_nm2": 40.8, "thickness_of_their_layer_A": 7.4, "change_in_pairs_within_2.96_A_per_nm2": {"Al–Al": 33.8, "Al–Cu": -10.4, "Cu–Cu": -3.5}, "shortest_distances_A": {"Al–Al": {"here": 2.61, "in_the_bulk": 2.7}, "Al–Cu": {"here": 2.34, "in_the_bulk": 2.56}, "Cu–Cu": {"here": 2.31, "in_the_bulk": 2.4}}, "roomiest_hole's_distance_to_its_atoms_A": {"here": 2.09, "in_the_bulk": 1.85}}, "clean": {"repeat's_area_A2": 115.3, "excess_volume_A3_per_A2": 0.06, "disturbed_atoms_per_nm2": 46.8, "thickness_of_their_layer_A": 7.8, "change_in_pairs_within_2.96_A_per_nm2": {"Al–Al": 33.0, "Al–Cu": 0.0, "Cu–Cu": 0.0}, "shortest_distances_A": {"Al–Al": {"here": 2.62, "in_the_bulk": 2.7}, "Al–Cu": {"here": 2.43, "in_the_bulk": 2.56}, "Cu–Cu": {"here": 2.3, "in_the_bulk": 2.4}}, "roomiest_hole's_distance_to_its_atoms_A": {"here": 2.18, "in_the_bulk": 1.85}}}, "structure": {"repeat_in_the_plane_A": [[9.7878, 0.0, 0.0], [-1.7653, 11.7797, 0.0]], "lower_crystal": {"fills_the_heights_below_A": 0.0, "vectors_A": [[-9.7878, 0.0, 0.0], [1.7653, -11.7797, 0.0], [2.4283, -4.1604, 0.7497]], "atoms_A": [["Cu", 8.905, 2.068, 2.811], ["Cu", 8.317, 3.447, 4.685], ["Al", 5.854, 2.615, -0.086], ["Al", 10.117, 4.302, 3.085], ["Al", 8.947, 3.147, 0.494], ["Al", 7.023, 3.77, 2.504]]}, "atoms_between_A": [["Al", 2.165, 9.184, 0.072], ["Cu", 7.076, 4.83, 0.161], ["Al", 1.497, 4.47, 0.309], ["Al", 8.939, 3.14, 0.508], ["Cu", 3.385, 2.754, 0.604], ["Al", 6.509, 10.251, 0.626], ["Al", 4.604, 4.979, 0.79], ["Cu", 9.502, 0.701, 0.955], ["Al", 3.941, 0.304, 1.02], ["Al", -0.176, 10.783, 1.239], ["Cu", 4.057, 10.392, 1.292], ["Al", -0.827, 6.065, 1.418], ["Al", 7.052, 0.857, 1.598], ["Al", 4.605, 7.92, 1.679], ["Cu", 0.376, 8.325, 1.688], ["Cu", 6.499, 6.216, 1.978], ["Al", 2.257, 6.609, 2.009], ["Al", 1.584, 1.921, 2.22], ["Al", 7.718, 8.472, 2.262], ["Cu", 2.787, 4.137, 2.473], ["Al", 7.038, 3.787, 2.535], ["Al", 4.699, 2.434, 2.772], ["Cu", 8.911, 2.116, 2.861], ["Al", 2.243, 9.567, 2.874], ["Al", 0.331, 4.332, 3.125], ["Cu", 5.258, -0.008, 3.182], ["Al", 7.71, 11.443, 3.279], ["Al", 5.405, 10.054, 3.402], ["Al", 4.674, 5.361, 3.526], ["Cu", -0.214, 9.728, 3.549], ["Cu", 5.925, 7.578, 3.803], ["Al", 2.796, 0.171, 3.874], ["Al", 0.345, 7.233, 4.015], ["Al", 7.779, 5.927, 4.209], ["Cu", 2.255, 5.528, 4.356], ["Al", 7.122, 1.223, 4.424], ["Al", 3.41, 7.748, 4.464], ["Cu", 8.292, 3.553, 4.825], ["Al", 2.856, 3.084, 4.854], ["Al", 0.374, 1.844, 5.069], ["Al", 7.828, 8.814, 5.09], ["Cu", 4.651, 1.361, 5.124], ["Al", 5.803, 3.599, 5.214], ["Al", 3.5, 10.6, 5.393], ["Cu", -0.806, 11.218, 5.442], ["Al", 1.17, 9.351, 5.631], ["Cu", 5.38, 8.878, 5.657], ["Al", 0.42, 4.757, 5.882], ["Al", 5.545, 6.342, 5.96], ["Al", 6.538, 11.162, 6.054], ["Cu", 1.643, 6.985, 6.237], ["Al", 2.818, 0.736, 6.728], ["Al", 3.282, 5.103, 6.858], ["Al", -0.669, 7.277, 6.944], ["Al", 7.598, 5.07, 6.948], ["Al", 7.974, 2.41, 7.005], ["Cu", 1.7, 3.027, 7.169], ["Al", 5.922, 0.762, 7.194], ["Al", 3.634, 7.962, 7.219], ["Al", -0.657, 10.018, 7.444], ["Cu", 4.83, 10.109, 7.561], ["Al", 0.21, 0.829, 7.719], ["Al", 6.609, 8.243, 7.785], ["Al", 5.285, 3.36, 7.867], ["Al", 2.319, 10.431, 8.025], ["Cu", 1.008, 5.539, 8.203], ["Al", 1.196, 8.126, 8.86], ["Al", 5.528, 5.983, 8.882], ["Al", -0.052, 3.423, 8.983], ["Al", 6.763, 10.741, 9.06], ["Cu", 7.307, 4.058, 9.173], ["Cu", 3.109, 6.47, 9.179], ["Al", 4.213, 1.256, 9.188], ["Cu", 1.844, 1.692, 9.278], ["Cu", -1.244, 8.716, 9.304], ["Al", 2.993, 3.941, 9.428], ["Cu", 4.266, 11.286, 9.469], ["Al", 8.591, 6.216, 9.528], ["Al", 7.311, 1.631, 9.68], ["Al", 4.331, 8.733, 9.716], ["Al", 0.073, 11.035, 9.792], ["Al", 1.204, 5.688, 10.796], ["Al", 6.672, 8.018, 10.813], ["Al", 5.375, 3.39, 10.814], ["Al", -0.094, 0.982, 10.83], ["Al", 2.416, 10.432, 10.936], ["Cu", 6.74, 5.493, 11.107], ["Cu", 2.451, 7.862, 11.119], ["Cu", 1.222, 3.147, 11.155], ["Cu", 7.951, 10.191, 11.2], ["Cu", 5.462, 0.859, 11.304], ["Al", 4.267, 6.077, 11.442], ["Al", 8.517, 3.715, 11.465], ["Al", 0.007, 8.429, 11.485], ["Al", 2.96, 1.385, 11.613], ["Al", 5.492, 10.815, 11.62], ["Al", 8.612, 6.296, 12.652], ["Al", 4.329, 8.631, 12.7], ["Al", 3.09, 4.0, 12.709], ["Al", 0.062, 11.002, 12.723], ["Al", 7.368, 1.652, 12.747], ["Cu", 0.62, 4.53, 13.005], ["Cu", 6.154, 6.872, 13.009], ["Cu", 1.887, 9.222, 13.051], ["Cu", 7.4, 11.611, 13.065], ["Cu", 4.878, 2.236, 13.103], ["Al", 1.938, 6.701, 13.35], ["Al", 6.193, 4.379, 13.377], ["Al", 7.443, 9.049, 13.385], ["Al", 0.676, 2.009, 13.395], ["Al", 3.158, 11.447, 13.45], ["Al", 0.016, 8.43, 14.555], ["Al", 8.532, 3.744, 14.575], ["Al", 4.265, 6.1, 14.575], ["Al", 5.526, 10.801, 14.585], ["Al", 3.01, 1.409, 14.616], ["Cu", 0.051, 5.906, 14.872], ["Cu", 5.569, 8.255, 14.894], ["Cu", 1.289, 10.625, 14.912], ["Cu", 8.576, 1.219, 14.928], ["Cu", 4.312, 3.599, 14.955], ["Al", 7.369, 6.47, 15.22], ["Al", 1.848, 4.147, 15.251], ["Al", 3.099, 8.825, 15.261], ["Al", -1.175, 11.209, 15.274], ["Al", 6.112, 1.817, 15.297]], "upper_crystal": {"fills_the_heights_above_A": 15.852, "vectors_A": [[-4.2682, 2.3559, 0.0], [-1.2514, -4.7119, 0.0], [-1.1768, 2.7572, 3.7484]], "atoms_A": [["Cu", -1.125, 8.674, 18.664], ["Cu", -1.713, 10.053, 20.538], ["Al", -4.762, 7.118, 17.13], ["Al", -1.167, 11.207, 18.323], ["Al", -2.336, 9.079, 16.449], ["Al", -3.593, 9.247, 19.004]]}}, "run_times": ["search for the boundary's low forms, on the learned potentials NEP89, PET-MAD-XS and PET-MAD, 5 runs: 6,005 to 6,097 s each on 32 vCPUs (AMD EPYC, Intel Xeon).", "anneals by molecular dynamics, and relaxations with a learned potential, and not DFT (252 atoms): 365 s on one shared H100.", "r²SCAN relaxation of a form of the boundary, in our DFT code, 8 runs (252 atoms): 10 to 18 s each on one H100.", "r²SCAN relaxation of the guest in the perfect crystal, in our DFT code (144 atoms): 8 s on one H200.", "r²SCAN single point of the perfect supercell, in our DFT code, 2 runs (144 atoms): 25 to 627 s each on 16 vCPUs (AMD EPYC).", "r²SCAN single point of the guest in the perfect crystal, in our DFT code (144 atoms): 40 s on one H200.", "PBEsol relaxation of the bulk, in our DFT code (6 atoms): 36 s on 16 vCPUs (AMD EPYC).", "PBEsol single point of the guest in the perfect crystal, in our DFT code (144 atoms): 26 s on one H200.", "PBEsol single point of the perfect supercell, in our DFT code (144 atoms): 358 s on 16 vCPUs (AMD EPYC).", "RPBE relaxation of the bulk, in our DFT code (6 atoms): 35 s on 16 vCPUs (AMD EPYC).", "RPBE single point of the guest in the perfect crystal, in our DFT code (144 atoms): 28 s on one H200.", "RPBE single point of the perfect supercell, in our DFT code (144 atoms): 359 s on 16 vCPUs (AMD EPYC).", "r²SCAN single point of the bicrystal with its guests, in our DFT code (252 atoms): 39 s on one H100.", "r²SCAN single points of the grains' perfect crystals, in our DFT code (6 atoms): 15 s on one H200.", "PBEsol single point of the bicrystal with its guests, in our DFT code (252 atoms): 25 s on one H100.", "PBEsol single points of the grains' perfect crystals, in our DFT code (6 atoms): 11 s on one H200.", "RPBE single point of the bicrystal with its guests, in our DFT code (252 atoms): 28 s on one H100.", "RPBE single points of the grains' perfect crystals, in our DFT code (6 atoms): 10 s on one H200.", "r²SCAN single point of the bicrystal, in our DFT code (252 atoms): 34 s on one H200.", "PBEsol single point of the bicrystal, in our DFT code (252 atoms): 22 s on one H200.", "RPBE single point of the bicrystal, in our DFT code (252 atoms): 31 s on one H200.", "r²SCAN transmission in our DFT code, 2 runs (366 atoms): 134 to 151 s each on one H100.", "PBEsol transmission in our DFT code, 2 runs (366 atoms): 109 to 110 s each on one H100.", "LAK transmission in our DFT code, 2 runs (366 atoms): 204 to 205 s each on one H100."]}